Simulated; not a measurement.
{"material": "amorphous Hf₅₅Zr₂₀Ti₁₅Al₁₀ oxide", "family": "amorphous high-κ oxides", "design": {"base": "Hf", "second": "Ti", "second_percent": 15, "third": "Zr", "third_percent": 20, "fourth": "Al", "fourth_percent": 10, "nitrogen": 0}, "nominal_atomic_percent": {"Al": 3.39, "Hf": 18.64, "O": 66.1, "Ti": 5.08, "Zr": 6.78}, "method": "One cell of this glass, which learned potentials quenched from the melt and DFT then relaxed. One cell's values scatter about the glass's. Springs kept the hot anions from pairing. So fast a quench leaves more disorder than a real glass has, and the composition may really crystallise or unmix. VASP then calculated the cells in r²SCAN+rVV10 at one k-point, without spin. A cell counts as relaxed if no force is over 0.15 eV/Å. A learned potential proposes how the ions follow a strain or a field, and directions in which it slides are pinned. That can leave one cell's modulus a fifth too high. The moduli are Voigt's averages, an upper bound. Neighbours are counted within 1.32 times the cation's usual distance to its three nearest anions, and their means are over the cations. The mean bond length averages each kind of bond's median. The formation energy is from the elements' crystals and molecules, whose runs had their own cutoff and k-meshes, with no correction. The electrons' responses are plain r²SCAN's. The spectrum is of independent electrons on a finer mesh, with the empty bands raised by HSE06's shift. Tauc's line is fitted where α is 30,000 to 200,000 per cm, and no gap is given where it ends well below the cells' lowest transitions. The index is at 633 nm, from ε∞ in a finite field, with that spectrum's dispersion.", "check_against_measurements": {"summary": "Against measurements on dense films and bulk glasses of oxides and oxynitrides, this method's mean error, and its root-mean-square error in a change, were: density 1% low and 5% (45 cases); Young's modulus 18% low and 21% (29 cases); index 1% high and 3% (34 cases); dielectric constant κ 3% low and 37% (76 cases); Tauc gap 13% low and 23% (31 cases, and 1 with no value). Over amorphous materials of all sorts, they were 1% high and 2% for 50 bond lengths, and 1% high and 13% for 53 coordination numbers. No formation energy or thermal conductivity was compared.", "properties": {"density": {"bar": "met", "least_change_taken_as_resolved": "12%"}, "Young's modulus": {"bar": "missed, with an error in a change of 21% (23% among films), against a bar of 11% and 64% for predicting no change", "least_change_taken_as_resolved": "26%"}, "refractive index": {"bar": "missed, with an error in a change of 4.1% among films, against a bar of 3.5% and 19% for predicting no change", "least_change_taken_as_resolved": "7%"}, "dielectric constant κ": {"bar": "missed, with an error in a change of 37% (45% among films), against a bar of 15% and 90% for predicting no change", "least_change_taken_as_resolved": "57%"}, "Tauc gap": {"bar": "missed, with an error in a change of 23%, against a bar of 9% and 39% for predicting no change", "least_change_taken_as_resolved": "26%"}, "mean bond length": {"bar": "missed, with an error in a change of 2.7% among films, against a bar of 2% and 22% for predicting no change", "least_change_taken_as_resolved": "4%"}, "mean coordination number": {"bar": "missed, with an error in a change of 13% (15% among films), against a bar of 10% and 69% for predicting no change", "least_change_taken_as_resolved": "17%"}}}, "atoms_in_the_cell": {"Al": 4, "Hf": 19, "O": 68, "Ti": 5, "Zr": 7}, "density_g_per_cm3": 7.315, "youngs_modulus_gpa": 149.247, "mean_coordination": 6.086, "mean_bond_length_angstrom": 2.068, "formation_energy_ev_per_atom": -3.615, "static_dielectric_constant": 17.537, "refractive_index": 2.105, "tauc_gap_ev": 4.541, "bulk_modulus_gpa": 125.875, "shear_modulus_gpa": 57.297, "electronic_dielectric_constant": 4.288, "hse06_gap_between_levels_at_gamma_ev": 4.65, "failures": [], "structure_from_the_learned_potential": {"cubic_cell_side_angstrom": 10.769, "positions_angstrom": {"Al": [[3.78, 5.512, 4.191], [8.356, 9.9, 5.705], [10.491, 8.394, 10.417], [5.945, 10.704, 1.293]], "Hf": [[9.108, 10.423, 8.612], [1.092, 4.726, 6.503], [6.156, 3.507, 9.118], [1.9, 0.155, 6.866], [7.101, 5.758, 2.13], [9.685, 1.8, 5.602], [10.521, 7.686, 5.929], [4.868, 2.675, 1.809], [6.834, 7.362, 4.877], [2.862, 8.091, 5.218], [3.127, 8.615, 9.81], [8.46, 2.573, 0.491], [1.186, 3.675, 1.109], [0.875, 0.31, 1.106], [4.729, 8.137, 2.305], [5.324, 9.079, 7.226], [3.336, 1.138, 9.729], [3.959, 2.994, 6.681], [1.584, 6.838, 2.357]], "O": [[2.183, 3.467, 5.311], [6.165, 1.855, 3.253], [9.871, 1.486, 1.501], [10.735, 2.9, 4.151], [3.186, 1.262, 5.679], [3.128, 4.773, 7.286], [3.07, 6.465, 9.341], [8.528, 0.595, 6.806], [6.645, 7.622, 2.918], [2.303, 1.948, 8.001], [3.476, 10.257, 8.416], [3.185, 7.673, 0.866], [0.806, 6.616, 7.356], [10.324, 3.549, 10.724], [8.751, 0.29, 4.315], [5.419, 6.511, 1.129], [8.429, 9.208, 2.063], [8.829, 8.766, 9.833], [3.634, 7.71, 7.055], [9.067, 6.429, 2.753], [1.63, 5.595, 0.407], [4.78, 2.134, 8.612], [4.737, 1.037, 0.553], [9.072, 1.529, 9.466], [4.589, 4.242, 5.036], [10.589, 10.225, 10.449], [6.895, 9.709, 8.501], [5.051, 7.947, 9.048], [0.147, 7.867, 1.314], [1.244, 8.225, 9.442], [10.541, 3.075, 6.953], [5.719, 4.275, 7.302], [5.643, 1.979, 5.785], [7.86, 6.466, 0.365], [7.332, 5.458, 4.354], [0.219, 0.451, 7.971], [5.138, 5.077, 9.67], [10.249, 6.576, 9.819], [6.391, 3.03, 0.358], [4.716, 7.075, 4.347], [5.705, 9.126, 0.567], [7.522, 0.729, 1.206], [5.226, 10.099, 2.841], [9.409, 9.012, 6.994], [6.045, 7.215, 6.711], [8.375, 3.985, 2.083], [0.441, 7.689, 3.948], [6.626, 9.485, 5.61], [10.253, 5.604, 5.452], [2.307, 6.124, 5.013], [10.704, 10.142, 2.617], [7.558, 6.572, 8.646], [2.843, 8.378, 3.192], [0.781, 0.831, 5.258], [3.247, 5.6, 2.518], [8.121, 3.92, 9.446], [1.324, 9.044, 6.143], [3.355, 3.562, 0.703], [1.491, 2.019, 2.303], [1.517, 1.889, 10.46], [4.075, 9.747, 5.627], [0.566, 4.936, 2.621], [5.666, 4.345, 2.666], [3.646, 1.816, 3.336], [0.949, 4.421, 8.649], [8.778, 8.25, 4.744], [8.384, 3.192, 4.979], [2.594, 10.293, 0.146]], "Ti": [[1.786, 2.063, 4.208], [8.621, 5.696, 9.693], [9.683, 8.127, 2.814], [1.176, 6.172, 9.182], [8.964, 0.133, 2.47]], "Zr": [[6.426, 3.46, 4.511], [9.595, 4.573, 3.755], [6.913, 8.152, 9.96], [3.779, 5.603, 0.385], [4.64, 6.046, 7.839], [4.847, 0.613, 4.479], [0.169, 2.428, 8.895]]}}, "structure_relaxed_by_dft": {"cubic_cell_side_angstrom": 10.745, "positions_angstrom": {"Al": [[3.776, 5.498, 4.178], [8.332, 9.882, 5.704], [10.468, 8.366, 10.395], [5.92, 10.678, 1.285]], "Hf": [[9.084, 10.399, 8.611], [1.088, 4.716, 6.489], [6.158, 3.489, 9.072], [1.9, 0.138, 6.854], [7.088, 5.745, 2.116], [9.666, 1.791, 5.587], [10.496, 7.67, 5.917], [4.868, 2.672, 1.809], [6.82, 7.355, 4.863], [2.865, 8.072, 5.213], [3.142, 8.601, 9.788], [8.439, 2.573, 0.485], [1.191, 3.675, 1.103], [0.868, 0.308, 1.105], [4.709, 8.118, 2.293], [5.317, 9.066, 7.222], [3.32, 1.149, 9.713], [3.94, 2.977, 6.675], [1.577, 6.822, 2.358]], "O": [[2.168, 3.447, 5.309], [6.153, 1.853, 3.251], [9.842, 1.462, 1.48], [10.708, 2.89, 4.139], [3.179, 1.254, 5.664], [3.122, 4.764, 7.265], [3.078, 6.458, 9.311], [8.512, 0.593, 6.803], [6.623, 7.606, 2.9], [2.291, 1.945, 7.981], [3.486, 10.238, 8.393], [3.175, 7.657, 0.86], [0.827, 6.611, 7.338], [10.296, 3.549, 10.708], [8.736, 0.285, 4.313], [5.433, 6.516, 1.074], [8.399, 9.186, 2.032], [8.805, 8.726, 9.819], [3.625, 7.699, 7.053], [9.044, 6.418, 2.748], [1.629, 5.586, 0.399], [4.752, 2.141, 8.592], [4.725, 1.042, 0.546], [9.043, 1.524, 9.453], [4.565, 4.22, 5.023], [10.559, 10.196, 10.422], [6.877, 9.683, 8.499], [5.052, 7.918, 9.03], [0.142, 7.841, 1.312], [1.253, 8.208, 9.44], [10.518, 3.067, 6.934], [5.73, 4.263, 7.262], [5.631, 1.97, 5.79], [7.873, 6.435, 0.361], [7.325, 5.454, 4.341], [0.223, 0.443, 7.96], [5.119, 5.037, 9.634], [10.23, 6.57, 9.783], [6.377, 3.035, 0.347], [4.706, 7.066, 4.34], [5.649, 9.114, 0.551], [7.491, 0.736, 1.203], [5.208, 10.074, 2.831], [9.376, 8.984, 6.986], [6.032, 7.195, 6.691], [8.354, 3.968, 2.09], [0.432, 7.675, 3.942], [6.602, 9.471, 5.595], [10.22, 5.594, 5.459], [2.295, 6.104, 4.988], [10.669, 10.112, 2.618], [7.522, 6.543, 8.63], [2.833, 8.371, 3.186], [0.775, 0.818, 5.25], [3.261, 5.616, 2.502], [8.121, 3.9, 9.409], [1.316, 9.022, 6.134], [3.35, 3.553, 0.713], [1.468, 2.01, 2.297], [1.506, 1.891, 10.446], [4.054, 9.727, 5.627], [0.574, 4.928, 2.623], [5.643, 4.354, 2.663], [3.64, 1.813, 3.324], [0.944, 4.416, 8.63], [8.753, 8.245, 4.727], [8.366, 3.185, 4.978], [2.586, 10.28, 0.141]], "Ti": [[1.786, 2.046, 4.2], [8.619, 5.669, 9.656], [9.654, 8.117, 2.809], [1.191, 6.173, 9.157], [8.929, 0.134, 2.462]], "Zr": [[6.413, 3.46, 4.519], [9.567, 4.566, 3.756], [6.895, 8.105, 9.968], [3.779, 5.595, 0.371], [4.647, 6.031, 7.816], [4.841, 0.606, 4.478], [0.164, 2.432, 8.873]]}}, "run_times": ["melt and quench on the learned potential PET-MAD-S 1.6 (with VASP's single points, to correct its pressure), 6 runs (98 to 103 atoms): 3,125 to 3,872 s each on 4 vCPUs (Intel Xeon).", "r²SCAN+rVV10 relaxation in VASP, 6 runs (98 to 103 atoms): 633 to 1,067 s each on 16 vCPUs (AMD EPYC).", "r²SCAN response to a field in VASP, 4 runs (101 to 103 atoms): 1,475 to 3,921 s each on 16 vCPUs (AMD EPYC).", "r²SCAN+rVV10 force constants in VASP, 4 runs (101 to 103 atoms): 771 to 2,013 s each on 16 vCPUs (AMD EPYC).", "r²SCAN+rVV10 elastic constants in VASP, 6 runs (98 to 103 atoms): 1,030 to 4,637 s each on 16 vCPUs (AMD EPYC, Intel Xeon).", "HSE06 levels in VASP, 4 runs (101 to 103 atoms): 250 to 510 s each on 16 vCPUs (AMD EPYC).", "r²SCAN optical spectrum in VASP, 4 runs (101 to 103 atoms): 1,307 to 1,828 s each on 16 vCPUs (AMD EPYC, Intel Xeon)."]}